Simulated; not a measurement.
{"formula": "PtGeSe", "space_group": "Pca2_1", "property": "point defect", "of": {"defect": "Sb on Se's site"}, "method": {"name": "r²SCAN supercell at one k-point, searched from several starting structures in PBEsol, corrected for its size, and set against HSE06's band edges", "program": "VASP 6.6.1, with our DFT code for the band edges and the permittivity, and pydefect 0.10.1 for the correction", "known_error": "Twenty-four acceptors' levels were 0.26 eV from measured ones on average, and mostly too deep; formation energies were 0.5 eV off for Schottky and Frenkel pairs, nearly all in halides, and a like calculation of neutral oxygen vacancies was 0.8 eV off."}, "notes": ["Charges from +3 to −1 were calculated, in a supercell of 48 atoms whose images lie 10.5 Å apart. There, at one mean-value k-point, away from Γ, VASP relaxed eleven defect structures with PBEsol, and then, with r²SCAN, the best at each charge that the defect held. A relaxation stops, often at its first step in the second functional, once it is predicted to gain under 4 meV more in the first or 8 meV in the second, and that gain is counted. One that runs out of steps may have up to 50 meV left. The size correction (after Kumagai and Oba) uses a static permittivity of 23 to 26 by axis.", "This method has missed carriers that trap themselves on low-spin Co in its oxides, so it may miss one on Pt here, and a level near a band edge may in truth be deeper.", "Only the nearest neighbours are listed, so longer bonds may be left out."], "caution": "Some of these results are doubtful; see the notes after them.", "values": {"host_band_gap_eV": 0.85, "stable_charges": [0, -1], "transition_levels": [{"charges": "0/-1", "above_valence_band_eV": 0.12, "below_conduction_band_eV": 0.73}], "formation_energy_with_fermi_level_at_valence_band_top_eV": {"0": 1.18, "-1": 1.3}, "formation_energy_with_fermi_level_in_mid_gap_eV": 0.87, "growth_for_these_energies": {"favours_the_defect": "most", "chemical_potentials_from_elements_at_0_K_eV": {"Sb": -0.19, "Se": -0.64}, "in_equilibrium_with": ["solid PtGeSb (structure by analogy)"]}, "unpaired_electrons": {"0": 1, "-1": 0}}, "structure": {"cell": {"a": 6.054, "b": 6.111, "c": 6.025}, "sites": [["Pt", "4a", -0.0095, 0.2605, 0], ["Ge", "4a", 0.1177, 0.6253, 0.1212], ["Se", "4a", 0.1166, 0.1368, 0.3886]], "relaxed_in": "r²SCAN", "starting_structure": "a measured one from the Crystallography Open Database"}, "ground_state": {"method": "r²SCAN", "program": "our DFT code", "energy_above_hull_meV_per_atom": 0, "magnetic_order": "none"}, "notes_on_the_results": {"notes": ["Aligned by the mean electrostatic potential, HSE06's valence-band top lies 0.16 eV below r²SCAN's, and its conduction-band bottom 0.08 eV above r²SCAN's, whose gap is 0.61 eV with the supercell's settings. These values leave out spin–orbit coupling, which hardly changes the ground state's gap. Unless it is said below, a deep level stays put while those edges move, so its depth changes by that edge's shift.", "At a charge of 0 the hole has a wide orbital made of the band's own states, so that hole's energy is counted from the valence-band top, and moves with it from r²SCAN to HSE06.", "At a charge of −1, it has 1 Ge at 2.58 Å and 3 Pt at 2.61 Å, where Se had 1 Ge at 2.47 Å and 3 Pt at 2.58 to 2.60 Å. At a charge of 0, with one unpaired electron, it has 1 Ge at 2.60 Å and 3 Pt at 2.63 Å, where Se had 1 Ge at 2.47 Å and 3 Pt at 2.58 to 2.60 Å.", "With the Fermi level at the valence-band top, the formation energy is 1.21 eV at a charge of +1. By these runs that charge is never stable, and in a larger cell the defect may not keep it.", "The remaining notes are on the crystal's structure and ground state.", "At its size, the gap in r²SCAN is typically 20 to 40% too narrow, by our tests, and can be under half the real one."]}, "run_times": {"this_property": ["Our DFT code, HSE06 single point with band energies (12 atoms, 5×5×5 k-mesh, bands at 6 k-points): 4.4 min on 16 vCPUs (AMD EPYC).", "Our DFT code, HSE06 single point (12 atoms, 5×5×5 k-mesh): 2.8 min on 16 vCPUs (AMD EPYC).", "Our DFT code, r²SCAN single point with band energies (12 atoms, 5×5×5 k-mesh, bands at 4 k-points): 18 s on 4 vCPUs (AMD EPYC).", "Our DFT code, r²SCAN DFPT Γ-point phonons, permittivity and Born charges with their ground state (12 atoms, 96 k-points, 8×8×8 k-mesh for the density and further k-points of its own for the field's response): 3.2 min on 16 vCPUs (AMD EPYC).", "pydefect, finite-size charge corrections, 11 runs: 2 s each on 4 vCPUs (AMD EPYC), summing to 22 s.", "Its runs, timed or not, include those on the perfect crystal, and any on an element, but not those behind its hull of competing phases."]}}